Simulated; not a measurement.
{"formula": "Cs2LiCaCl5", "space_group": "Cmc2_1", "property": "spin–orbit splittings at the band edges", "method": {"name": "r²SCAN with spin–orbit coupling", "program": "dft", "known_error": "In our tests on 11 semiconductors with no atom heavier than tellurium, r²SCAN's split-off energies were typically 5% under the measured ones (in Carrier and Wei, arXiv:cond-mat/0403409), while its gaps are usually too narrow, and its spin splittings have had only one test against measurement (Sakano et al., arXiv:1205.3005)."}, "notes": ["The bands, and so the gap, were made self-consistent with spin–orbit coupling, with no atom moved.", "Coordinates of k are in the reciprocal axes of the conventional cell.", "The remaining notes are on the crystal's structure and ground state.", "The gap of a halide in r²SCAN+rVV10 is typically 25 to 35% too narrow, by our tests."], "structure": {"cell": {"a": 4.216, "b": 19.568, "c": 13.572}, "sites": [["Cs", "4a", 0, 0.1074, 0], ["Cs", "4a", 0, 0.1276, 0.3781], ["Li", "4a", 0, 0.436, 0.235], ["Ca", "4a", 0, 0.2078, 0.6694], ["Cl", "4a", 0, 0.0679, 0.6478], ["Cl", "4a", 0, 0.2845, 0.0384], ["Cl", "4a", 0, 0.3138, 0.301], ["Cl", "4a", 0, 0.3425, 0.6861], ["Cl", "4a", 0, 0.4956, 0.378]], "relaxed_in": "r²SCAN+rVV10", "starting_structure": "a calculated one from the Alexandria database"}, "values": {"r²SCAN_gap_without_the_coupling_eV": 5.62, "r²SCAN_gap_with_the_coupling_eV": 5.6, "valence_top_at": "Γ", "conduction_bottom_at": "zone-boundary point k = (0, 1, 0)", "valence_spin_splitting_meV": 0, "valence_spin_splitting_coefficient_α_eV_Å": "under 0.05", "conduction_spin_splitting_meV": 0, "conduction_spin_splitting_coefficient_α_eV_Å": "under 0.05"}, "ground_state": {"method": "r²SCAN+rVV10", "program": "dft", "energy_above_hull_meV_per_atom": 40, "magnetic_order": "none"}, "notes_on_the_results": {"notes": ["Without the coupling, neither edge is a threefold level that lies clear of the other bands, so no split-off energy is given.", "Spins at the valence edge: the band's two branches lie within 1 meV of each other. Near Γ they have no splitting that is linear in k, or one with a coefficient under 0.05 eV Å. The fit gives about 0.021, which is too small to be resolved here.", "Spins at the conduction edge: the band's two branches lie within 1 meV of each other. Near the zone-boundary point k = (0, 1, 0) they have no splitting that is linear in k, or one with a coefficient under 0.05 eV Å."]}, "run_times": {"this_property": ["r²SCAN single point, 2 runs (18 atoms): 14 s (20 k-points) and 43 s (80 k-points) on 4 vCPUs (Intel Xeon).", "r²SCAN single point with band energies (18 atoms, 20 k-points, bands at 54 k-points): 13 s on 16 vCPUs (AMD EPYC).", "r²SCAN single point with band energies (18 atoms, 20 k-points, bands at 10 k-points): 19 s on 4 vCPUs (Intel Xeon).", "r²SCAN+SOC single point with band energies (18 atoms, 20 k-points, with a search for the band edges over many further k-points): 1.9 min on 16 vCPUs (Intel Xeon).", "Together these used 40 vCPU-minutes."]}}